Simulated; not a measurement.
{"formula": "Ca12Al14O33", "space_group": "I-4", "property": "large polarons", "method": {"name": "r²SCAN, by Fröhlich's model and Feynman's solution of it, from the band masses, the Born charges and the vibrations at Γ", "program": "dft", "known_error": "In our tests on six simple semiconductors and halides, the electrons' coupling lay within 20% of the value that follows from measurements in five (listed by Devreese, arXiv:cond-mat/0004497) and was half of it in CuCl (whose measured phonon we took from memory), and holes, edges of d or f bands and compounds of Pb, Bi or Po weren't tested."}, "notes": ["Masses are in electron masses, at the polar phonons' energy from each band edge, and α is the Fröhlich coupling. The model leaves out short-range forces, which can trap a carrier whatever its α.", "The remaining notes are on the crystal's structure and ground state.", "The gap in r²SCAN is typically 20 to 30% too narrow, by our tests."], "caution": "Some of these results are doubtful; see the notes after them.", "structure": {"cell": {"a": 12.002, "c": 11.903}, "sites": [["Ca", "4e", 0, 0, 0.3213], ["Ca", "4f", 0, 0.5, 0.5144], ["Ca", "8g", 0.1113, 0.2468, 0.1227], ["Ca", "8g", 0.1352, 0.7543, 0.6232], ["Al", "2a", 0, 0, 0], ["Al", "2c", 0, 0.5, 0.25], ["Al", "8g", 0.0165, 0.7692, 0.8567], ["Al", "8g", 0.0181, 0.7304, 0.3925], ["Al", "8g", 0.1259, 0.2504, 0.6256], ["O", "2b", 0, 0, 0.5], ["O", "8g", 0.0353, 0.192, 0.7232], ["O", "8g", 0.0373, 0.308, 0.5249], ["O", "8g", 0.058, 0.5972, 0.3411], ["O", "8g", 0.0594, 0.8932, 0.9207], ["O", "8g", 0.0675, 0.3181, 0.9364], ["O", "8g", 0.0691, 0.1938, 0.3068], ["O", "8g", 0.1473, 0.7114, 0.816], ["O", "8g", 0.1534, 0.7797, 0.4273]], "relaxed_in": "r²SCAN", "starting_structure": "a calculated one from the Alexandria database"}, "values": {"electron_frohlich_coupling": 4.71, "electron_polaron_binding_meV": 192, "electron_polaron_mass_m_e": 1.8, "hole_frohlich_coupling": 48.3, "hole_polaron_binding_meV": null, "hole_polaron_mass_m_e": null, "mean_longitudinal_polar_phonon_meV": 38}, "ground_state": {"method": "r²SCAN", "program": "dft", "energy_above_hull_meV_per_atom": 17, "magnetic_order": "none"}, "notes_on_the_results": {"notes": ["ε∞ is 2.68 and ε₀ is too large to be sure of, and 1/ε∞ − 1/ε₀, as a mean over directions, is 0.299. The longitudinal polar modes that screen most lie between 7 and 114 meV. One mean stands for them only roughly.", "Electrons, at Γ: the conductivity mass is 0.54, and α uses ⟨√m⟩² = 0.54. Summed over the polar modes, α is 4.71, and with a mean phonon of 38 meV the length √(ħ/2mω) is 13.7 Å. The polaron is bound by 192 meV, and its mass is 1.8.", "Holes, at Γ: the conductivity mass is 61, and α uses ⟨√m⟩² = 57, over 2 bands. Summed over the polar modes, α is 48.30, and with a mean phonon of 38 meV the length √(ħ/2mω) is 1.3 Å. The polaron is bound by 9580 meV, and its mass is 7900000. The bands' mixing, which is left out, would make the polaron heavier. By direction and band, the masses run from about 24 to 97 or more, so one mass stands for them only roughly. The polaron's binding and mass count as no value, since so strongly coupled a carrier may well trap itself and hop, which a large polaron's model doesn't describe."]}, "run_times": {"this_property": ["r²SCAN DFPT Γ-point phonons, permittivity and Born charges with their ground state (59 atoms, 3×3×3 k-mesh, further k-points of its own for the field's response): 7.8 min on 16 vCPUs (Intel Xeon).", "r²SCAN single point with band energies (59 atoms, 16 k-points, bands at 49 k-points): 2.0 min on 16 vCPUs (Intel Xeon).", "Together these used 2.6 vCPU-hours."]}}